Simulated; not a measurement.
{"formula": "BaGa2As2", "space_group": "P2_1/c", "property": "surface energy and band edges", "of": {"face": "(1 0 -1)", "termination": "Ga, with BaGaAs2 at 0.70 Å beneath it as cut"}, "method": {"name": "r²SCAN+rVV10 on a slab, with HSE06 for the band edges that are marked so", "program": "dft", "known_error": "In our tests on ten faces, ionisation energies were on average 0.4 eV off in HSE06 and 0.8 in r²SCAN, and up to 1.1 and 1.7 too low (MgO), and seven faces' affinities 0.3 and 0.4 eV off on average, and up to 0.9 and 1.2; the surface energy is untested."}, "notes": ["The band edges are the crystal's own, and leave out the face's states in the gap.", "The cut breaks 5.0 Ba–As (3.28 to 3.31 Å) and 5.0 Ga–As (2.50 to 2.51 Å) bonds per nm², for the two new faces together.", "The slab is bare and stoichiometric. A learned potential (PET-OMat) chose its cut and starting positions, from which r²SCAN+rVV10 relaxed it, with its middle held. A reconstruction may have been missed.", "The remaining notes are on the crystal's structure and ground state.", "The gap in r²SCAN+rVV10 is typically 20 to 30% too narrow, by our tests."], "caution": "The crystal's structure or ground state is in some doubt; see the notes after the results.", "structure": {"cell": {"a": 7.475, "b": 9.888, "c": 7.627, "beta": 115.39}, "sites": [["Ba", "4e", 0.0867, 0.1009, 0.2808], ["Ga", "4e", 0.4378, 0.0137, 0.7593], ["Ga", "4e", 0.4446, 0.7101, 0.8691], ["As", "4e", 0.2351, 0.6805, 0.0488], ["As", "4e", 0.2881, 0.1106, 0.9695]], "relaxed_in": "r²SCAN+rVV10", "starting_structure": "a measured one from the Crystallography Open Database", "slab": {"atoms": 60, "thickness_A": 19.1, "surface_cell": {"a": 8.07, "b": 9.89, "gamma": 90.0}}}, "values": {"surface_energy_J_per_m2": 0.64, "ionisation_energy_eV": 3.97, "electron_affinity_eV": 2.49, "ionisation_energy_hse06_eV": 4.04, "electron_affinity_hse06_eV": 2.31, "gap_at_face_eV": 1.32, "empty_surface_states_below_conduction_bottom_eV": 0.16, "tensile_surface_stress_averaged_over_directions_N_per_m": 0.1, "outer_atoms_move_out_from_slab_middle_A": {"Ga": -0.57}}, "ground_state": {"method": "r²SCAN+rVV10", "program": "dft", "energy_above_hull_meV_per_atom": 0, "magnetic_order": "none"}, "notes_on_the_results": {"notes": ["The remaining notes are on the crystal's structure and ground state.", "Learned potentials relaxed some other structures of this formula and put them higher, and DFT didn't calculate them, so one may still be lower."]}, "run_times": {"this_property": ["The learned potential PET-OMat, first guess at the structure, which DFT may not use (20 atoms): 8 s on 4 vCPUs (AMD EPYC).", "The learned potential PET-OMat, screening and relaxations of candidate slabs, 4 runs: from 64 s (at most 128 atoms, 1 face) to 6.7 min (at most 128 atoms, 14 faces) on 16 vCPUs (AMD EPYC), summing to 12 min.", "r²SCAN+rVV10 relaxation in a fixed cell, 6 runs (cell with vacuum): from 22 s (40 atoms, 6 k-points, 5 steps) to 2.8 min (120 atoms, 4 k-points, 8 steps) on 16 vCPUs (AMD EPYC), summing to 6.5 min.", "r²SCAN+rVV10 single point, 12 runs: from 8 s (20 atoms, 36 k-points) to 3.2 min (120 atoms, 9 k-points, cell with vacuum) on 16 vCPUs, summing to 7.7 min.", "r²SCAN+rVV10 single point with band energies, 4 runs: from 9 s (20 atoms, 45 k-points, bands at 1 k-point) to 4.5 min (120 atoms, 9 k-points, bands at 14 k-points, cell with vacuum) on 16 vCPUs (AMD EPYC), summing to 7.4 min.", "r²SCAN+rVV10 single point with band energies (20 atoms, 20 k-points, bands at 1 k-point): 17 s on 4 vCPUs (AMD EPYC).", "HSE06 single point with band energies (20 atoms, 45 k-points, bands at 4 k-points): 52 s on 32 vCPUs (AMD EPYC).", "HSE06 single point, 3 runs (4 k-points, cell with vacuum): from 77 s (40 atoms) to 8.3 min (80 atoms) on 16 vCPUs (AMD EPYC), summing to 11 min.", "Together these used 12 vCPU-hours.", "These runs were for 3 cuts of its faces together."]}}